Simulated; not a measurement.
{"formula": "AcCl3", "space_group": "P6_3/m", "property": "doping limits", "method": {"name": "r²SCAN+rVV10 supercells of the charged native defects, at one k-point, corrected for their size, and set against HSE06's band edges", "program": "VASP 6.6.1, with our DFT code for the band edges and the permittivity, and pydefect 0.10.1 for the correction", "known_error": "Where two crystals' limits differed by 0.75 eV or more, the one with the lower value had reached the higher measured carrier density in 26 of 26 p-type pairs, mostly against three oxides, and 36 of 47 n-type ones, and in wide gaps the limits can be too hopeful by 0.7 eV or more."}, "notes": ["The limits are from vacancies of Ac and Cl; interstitial Ac and Cl; the antisites Cl on Ac and Ac on Cl. Net charges are in brackets, with any spin. With its electrons paired, each is taken at its usual charges, or, if it has none, at growing charges of both signs, up to one that is too great for it, and beyond 4 only as far as its ions' full charges lead. Unpaired electrons are tried where one of those states has a level for them. A listed state needn't be the defect's stable one anywhere in the gap, and at a high charge may include carriers that the host traps beside it. The supercell has 48 atoms, and its images lie 11.9 Å apart. There, at one mean-value k-point, away from Γ, VASP relaxed 49 defect structures with PBEsol, and then, with r²SCAN+rVV10, each defect's best at each charge that it held. A relaxation stops, often at its first step in the second functional, once it is predicted to gain under 4 meV more in the first or 8 meV in the second, and that gain is counted. One that runs out of steps may have up to 50 meV left. The size correction (after Kumagai and Oba) uses a static permittivity of 7.0 to 9.3 by axis.", "A limit is the Fermi level at which the first of these native defects costs nothing, and says nothing of whether a dopant dissolves or is shallow. The growth may be as rich in Cl as the element is at 0 K, and isn't limited by the hot gas.", "The remaining notes are on the crystal's structure and ground state.", "The gap of a halide in r²SCAN+rVV10 is typically 25 to 35% too narrow, by our tests."], "caution": "Some of these results are doubtful; see the notes after them.", "values": {"host_band_gap_eV": 6.37, "p_type_limit_above_valence_band_eV": 0.55, "n_type_limit_below_conduction_band_eV": -0.13, "growth_for_these_limits": "the best for each doping", "are_only_lower_bounds": true}, "structure": {"cell": {"a": 7.615, "c": 4.553}, "sites": [["Ac", "2c", "1/3", "2/3", 0.25], ["Cl", "6h", 0.3861, 0.0867, 0.25]], "relaxed_in": "r²SCAN+rVV10", "starting_structure": "a measured one from the Crystallography Open Database"}, "ground_state": {"method": "r²SCAN+rVV10", "program": "our DFT code", "energy_above_hull_meV_per_atom": 0, "magnetic_order": "none"}, "notes_on_the_results": {"notes": ["Aligned by the mean electrostatic potential, HSE06's valence-band top lies 0.57 eV below r²SCAN+rVV10's, and its conduction-band bottom 0.22 eV above r²SCAN+rVV10's, whose gap is 5.58 eV with the supercell's settings. These values leave out spin–orbit coupling, which narrows the ground state's gap by 0.05 eV. The chemical potentials are bounded by the crystal's competing phases, calculated in our DFT code with r²SCAN+rVV10 at 0 K. Any lower form of its own formula is ignored.", "p-type limit: 0.55 eV, counted from the valence-band top into the gap. With the Fermi level there, interstitial Ac (3+) costs nothing. This is in the growth that favours p-type doping most, with chemical potentials, counted from the elements at 0 K, of −11.85 eV for Ac and 0.00 eV for Cl, in equilibrium with Cl₂.", "In that growth, with the Fermi level at the valence-band top, the formation energies, in the order in which the donors would pin it, are −1.64 eV for interstitial Ac (3+), −0.40 eV for interstitial Cl (+), −0.20 eV for Ac on Cl (4+), −0.01 eV for the Cl vacancy (+), 0.26 eV for Cl on Ac (3+, spin 1/2), 0.43 eV for Cl on Ac (4+), 1.10 eV for Cl on Ac (2+), 3.01 eV for Ac on Cl (3+, spin 1/2), 1.16 eV for Cl on Ac (+, spin 1/2), 3.43 eV for interstitial Ac (2+, spin 1/2), 6.99 eV for Ac on Cl (2+) and 12.09 eV for Ac on Cl (+, spin 1/2). Where a defect costs more at a greater charge, by these energies it never takes that charge with the Fermi level in the gap. Interstitial Ac (3+) has 9 Cl at 2.90 to 3.20 Å.", "n-type limit: −0.13 eV, counted from the conduction-band bottom into the gap, and so inside the band. Only with the Fermi level there would the Ac vacancy (3−) cost nothing. In a gap this wide, the error in that edge leaves it open whether n-type doping is hindered. This is in the growth that favours n-type doping most, with chemical potentials, counted from the elements at 0 K, of 0.00 eV for Ac and −3.95 eV for Cl, in equilibrium with elemental Ac.", "In that growth, with the Fermi level at the conduction-band bottom, the formation energies, in the order in which the acceptors would pin it, are 0.38 eV for the Ac vacancy (3−), 0.21 eV for the Cl vacancy (−), 1.86 eV for Ac on Cl (3−, spin 3/2), 2.62 eV for Cl on Ac (4−), 1.36 eV for Ac on Cl (2−, spin 1), 2.93 eV for Ac on Cl (4−, spin 1), 4.74 eV for Ac on Cl (5−, spin 1/2), 1.23 eV for Ac on Cl (−, spin 3/2), 5.27 eV for Cl on Ac (3−, spin 1/2), 1.96 eV for interstitial Cl (−), 4.91 eV for the Ac vacancy (2−, spin 1/2), 8.51 eV for Cl on Ac (2−) and 13.24 eV for Cl on Ac (−, spin 1/2). Where a defect costs more at a greater charge, by these energies it never takes that charge with the Fermi level in the gap. Around the Ac vacancy (3−), its 9 nearest Cl (at first 3.02 to 3.04 Å away) move about 0.1 Å outwards.", "HSE06 often falls short in a gap this wide. DD-RSH-CAM, a hybrid whose exact exchange follows the crystal's screening in r²SCAN, puts the band edges 8.0 eV apart, by our DFT code and without spin–orbit coupling. With its edges in place of HSE06's, the same defects would give a p-type limit of 1.53 eV and an n-type limit of 0.47 eV. In our tests on four oxides and nitrides, published n-type limits lay within about 0.2 eV of DD-RSH-CAM's, and three p-type ones between the two hybrids'.", "Cl on Ac (5+) is left out, since it doesn't hold that charge here, and takes electrons from the valence band or from distant atoms. Whether a defect holds a charge was tested only in PBEsol or r²SCAN, so a state that is left out might be held with the Fermi level between r²SCAN's band edge and HSE06's. The p-type limit lies beyond r²SCAN's own band edge, so such a state could pin the Fermi level sooner. A hole or an electron in a wide orbital that is made of a band's own states is taken to move with that band's edge from r²SCAN to HSE06. The formation energies above include that change, which is 0.22 eV for Ac on Cl (5−, spin 1/2).", "A self-trapped hole in the perfect crystal, which isn't counted here, costs nothing with the Fermi level 0.78 eV above the valence-band top, so by this method it pins the Fermi level there first.", "The remaining notes are on the crystal's structure and ground state.", "Learned potentials relaxed some other structures of this formula and put them higher, and DFT didn't calculate them, so one may still be lower."]}, "run_times": {"this_property": ["Our DFT code, r²SCAN single point, 2 runs (8 atoms): 4 s (45 k-points) and 9 s (200 k-points) on 4 vCPUs (AMD EPYC).", "Our DFT code, r²SCAN single point with band energies, 3 runs (8 atoms): from 4 s (45 k-points, bands at 11 k-points) to 10 s (112 k-points, bands at 4 k-points) on 4 vCPUs (AMD EPYC), summing to 23 s.", "Our DFT code, HSE06 single point with band energies (8 atoms, 36 k-points, bands at 1 k-point): 40 s on 16 vCPUs (AMD EPYC).", "Our DFT code, r²SCAN DFPT Γ-point phonons, permittivity and Born charges with their ground state (8 atoms, 45 k-points, 96-point k-mesh for the field's response in a reduced basis, 640-point k-mesh for the sum of the electric susceptibility): 2.0 min on 16 vCPUs (AMD EPYC).", "pydefect, finite-size charge corrections, 79 runs: 2 to 3 s each on 4 vCPUs, summing to 2.7 min.", "Our DFT code, r²SCAN DFPT permittivity and Born charges with their ground state (8 atoms, 45 k-points, 96-point k-mesh for the field's response in a reduced basis, 640-point k-mesh for the sum of the electric susceptibility): 3.4 min on 4 vCPUs (AMD EPYC).", "Our DFT code, RPA@r²SCAN dielectric matrix at one q-point with its ground state (8 atoms, 2 k-points, 954 empty bands, 150 eV screening cutoff): 24 s on 16 vCPUs (Intel Xeon).", "Our DFT code, DD-RSH-CAM single point (8 atoms, 36 k-points): 19 s on 16 vCPUs (AMD EPYC).", "Our DFT code, DD-RSH-CAM's screened stand-in single point with band energies (8 atoms, 36 k-points, bands at 1 k-point): 46 s on 16 vCPUs (Intel Xeon).", "Its runs, timed or not, include those on the perfect crystal, and any on an element, but not those behind its hull of competing phases."]}}